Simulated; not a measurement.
{"formula": "ZnTiN2", "space_group": "I-42d", "property": "electronic permittivity and Born charges", "method": {"name": "HSE06 perturbation theory, with the ions held, on the structure from r²SCAN", "program": "dft", "known_error": "In our tests of HSE06 on 19 crystals without moments, the electronic permittivity was typically 2% from the measured one, and at worst 35% too low."}, "notes": ["The indices and the reflectance, at normal incidence, hold well below the gap and above the vibrations, and the polarisability is by Clausius and Mossotti's relation. A single permittivity is a mean over directions, and the single index and the reflectance follow from the mean electronic permittivity. The principal indices are listed lowest first, and the birefringence is their spread.", "Tensors have x along a and y in the plane of a and b, and a Born tensor is that of the atom at its site's listed position, with a row for each direction of the field.", "The structure's stability wasn't tested in HSE06.", "The remaining notes are on the crystal's structure and ground state.", "The gap in r²SCAN is typically 20 to 30% too narrow, by our tests."], "values": {"electronic_permittivity": 6.72, "refractive_index": 2.59, "principal_refractive_indices": [2.561, 2.561, 2.651], "birefringence": 0.09, "reflectance_below_the_gap": 0.196, "electronic_polarisability_Å3_per_formula_unit": 7.48, "electronic_permittivity_tensor": [[6.56, 0, 0], [0, 6.56, 0], [0, 0, 7.03]], "born_charges_e": [{"site": "Zn", "mean": 2.08, "tensor": [[2.2, 0.13, 0], [-0.13, 2.2, 0], [0, 0, 1.82]]}, {"site": "Ti", "mean": 4.17, "tensor": [[3.84, -0.47, 0], [0.47, 3.84, 0], [0, 0, 4.84]]}, {"site": "N", "mean": -3.12, "tensor": [[-2.75, 0, 0], [0, -3.29, 1.4], [0, 1.46, -3.33]]}]}, "structure": {"cell": {"a": 4.576, "c": 9.133}, "sites": [["Zn", "4a", 0, 0, 0], ["Ti", "4b", 0, 0, 0.5], ["N", "8d", 0.2726, 0.25, 0.125]], "relaxed_in": "r²SCAN", "starting_structure": "a calculated one from the Alexandria database"}, "ground_state": {"method": "r²SCAN", "program": "dft", "energy_above_hull_meV_per_atom": 11, "magnetic_order": "none"}, "notes_on_the_results": {"notes": ["The remaining notes are on the crystal's structure and ground state.", "The crystal lies 11 meV per atom above another structure of this formula, one from the Materials Project in space group Pna2_1."]}, "run_times": {"this_property": ["HSE06 single point (8 atoms, 75 k-points): 26 s on 16 vCPUs (Intel Xeon).", "HSE06 DFPT permittivity and Born charges with their ground state (8 atoms, 75 k-points, 144-point k-mesh for the field's response in a reduced basis, 3×3×3 k-mesh for the exact exchange in that response): 6.6 min on 32 vCPUs (AMD EPYC).", "Together these used 3.6 vCPU-hours."]}}